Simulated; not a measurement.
{"formula": "LiFe(HPO3)2", "space_group": "I-42d", "property": "refractive index and optical absorption", "method": {"name": "r²SCAN+U by independent particles, moved to HSE06's gap, without excitons, local fields, phonons or spin–orbit coupling", "program": "dft", "known_error": "We have no test on magnets, and in our tests on 54 other crystals with direct gaps over 1.2 eV, it missed the refractive index measured below the gap by 3% on average."}, "notes": ["In a magnet one shift for all transitions is crude, and those within an ion's own shell, which colour many such crystals, are missing.", "The onsets share the error of HSE06's gap. In our tests on 44 magnetic insulators of 3d metals, HSE06 missed the measured gap, mostly an edge of absorption, by 0.7 eV on average, and was usually too wide.", "Coordinates of k are in the reciprocal axes of the conventional cell.", "The remaining notes are on the crystal's structure and ground state.", "In our tests on oxides, the gap in r²SCAN with a U missed measured ones by 0.5 eV on average, and was about as often too wide as too narrow.", "r²SCAN+U can choose the wrong magnetic order, or give one to a crystal that really has none."], "values": {"refractive_index_at_long_wavelengths": 1.68, "electronic_permittivity": 2.81, "refractive_index_at_589_nm": 1.71, "birefringence_at_long_wavelengths": 0.008, "birefringence_at_589_nm": 0.007, "abbe_number": 27, "onset_of_direct_absorption_at_1_per_μm_eV": 4.14, "onset_above_band_gap_eV": 0.01, "onset_of_direct_absorption_at_10_per_μm_eV": 4.21, "direct_absorption_at_589_nm_per_μm": 0, "efficiency_of_an_ideal_solar_cell_0.5_μm_thick_by_direct_absorption_percent": 0.0}, "structure": {"cell": {"a": 10.606, "c": 9.981}, "sites": [["Li", "8d", 0.0619, 0.25, 0.125], ["Fe", "8d", 0.7823, 0.25, 0.125], ["H", "16e", 0.0682, 0.6195, 0.8382], ["P", "16e", 0.0534, 0.7499, 0.8486], ["O", "16e", 0.0725, 0.7121, 0.2541], ["O", "16e", 0.0777, 0.2158, 0.7999], ["O", "16e", 0.1563, 0.688, 0.4875]], "relaxed_in": "r²SCAN+U (U = 2.5 eV on Fe)", "starting_structure": "a measured one from the Crystallography Open Database"}, "ground_state": {"method": "r²SCAN+U", "program": "dft", "energy_above_hull_meV_per_atom": 43, "magnetic_order": "antiferromagnetic"}, "notes_on_the_results": {"notes": ["Every transition is moved up by 1.12 eV, which makes the least direct gap 4.14 eV, as in HSE06. That is also its band gap, to within 0.02 eV.", "The transition across r²SCAN+U's least direct gap, at the zone-boundary point k = (1, 0, 0), is forbidden or nearly so: its Kane energy 2|p|²/m is under 0.01 eV. No transition at that point up to 3.0 eV higher has a mean Kane energy of 1 eV. But absorption is strong just above that gap, so the transition across the least direct gap doesn't describe the edge.", "The polarisations' onsets lie close together: their spread, from where one reaches 1 per μm to where all do, is 0.01 eV.", "Up to 11 eV, the mean ε₂, smoothed by 0.1 eV, has peaks of 1.4 at 4.8 eV, 1.8 at 6.2 eV and 2.9 at 9.8 eV."]}, "run_times": {"this_property": ["HSE06 single point with band energies (48 atoms, 2×2×2 k-mesh, bands at 1 k-point, spin-polarised): 42 s on 16 vCPUs (AMD EPYC).", "r²SCAN+U single point with independent-particle optics (48 atoms, 4×4×4 k-mesh, 282 bands, k·p interpolation between the k-points, spin-polarised): 3.1 min on 16 vCPUs (Intel Xeon).", "r²SCAN+U single point with independent-particle optics (48 atoms, 4×4×4 k-mesh, 1 k-point for the optics, 91 empty bands, spin-polarised): 2.4 min on 16 vCPUs (AMD EPYC).", "Together these used 98 vCPU-minutes."]}}